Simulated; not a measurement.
{"formula": "Na2V3SeS6", "space_group": "Amm2", "property": "effective masses", "method": {"name": "r²SCAN without spin–orbit coupling or phonons, as the bare bands' conductivity masses, averaged over each edge's carriers at 300 K", "program": "The DFT code and BoltzTraP2 26.3.1", "known_error": "We have no test on magnets or on bands as narrow as its holes', whose masses depend strongly on the functional, and whose real carriers often hop as small polarons."}, "notes": ["A carrier's mass is the harmonic mean over directions.", "The distance to the next band is the least at one k-point, among the states within 0.1 eV of the edge.", "The moments are held in their order, which a real crystal may have lost at 300 K. Another order, even of nearly the same energy, can halve or double a heavy mass.", "The remaining notes are on the crystal's structure and ground state.", "r²SCAN can choose the wrong magnetic order, or give one to a crystal that really has none."], "caution": "Some of these results are doubtful; see the notes after them.", "structure": {"cell": {"a": 7.695, "b": 9.819, "c": 5.794}, "sites": [["Na", "4d", 0, 0.2446, 0], ["V", "2b", 0.5, 0, 0.4069], ["V", "4e", 0.5, 0.1729, 0.9198], ["Se", "2a", 0, 0, 0.7404], ["S", "4c", 0.3241, 0, 0.746], ["S", "8f", 0.3093, 0.1665, 0.2481]], "relaxed_in": "r²SCAN", "starting_structure": "a calculated one, made by putting other elements into a structure from the Materials Project or the Crystallography Open Database and relaxing it with the learned potential PET-OMat"}, "values": {"electron_mass_mₑ": 0.7, "electron_masses_by_direction_mₑ": {"along a": 0.32, "along b": 1.5, "along c": 2.0}, "electron_density_of_states_mass_mₑ": 0.9, "effective_density_of_conduction_states_at_300_K_per_cm3": 2.1e+19, "distance_to_the_next_conduction_band_of_its_spin_eV": 0.45, "hole_mass_mₑ": 3.1, "hole_masses_by_direction_mₑ": {"along a": 2.3, "along c": 3.2, "along b": 4.4}, "hole_density_of_states_mass_mₑ": 6.2, "effective_density_of_valence_states_at_300_K_per_cm3": 3.9e+20, "distance_to_the_next_valence_band_of_its_spin_eV": 0.06}, "ground_state": {"method": "r²SCAN", "program": "dft", "energy_above_hull_meV_per_atom": 39, "magnetic_order": "antiferromagnetic"}, "notes_on_the_results": {"notes": ["The gap of these bands, 0.28 eV, is well under HSE06's, 0.97, but HSE06 can overstate the gaps of such compounds, so either may be the nearer.", "The real crystal may be a metal, without these band edges.", "The magnetic cell is twice as large as the crystal's primitive cell. That folds the bands, so the next band can be the same one, brought from another wavevector.", "The remaining notes are on the crystal's structure and ground state.", "The crystal's relaxation began in space group P-62m with 12 atoms in the primitive cell, and didn't keep that symmetry.", "Calculated moments can open a gap as narrow as this crystal's in one that is really a metal, as r²SCAN's do in TaSe₂, though a real gap may also be wider."]}, "run_times": {"this_property": ["r²SCAN single point with band energies, 3 runs (24 atoms, 96 k-points, spin-polarised): from 75 s (bands at 1 k-point) to 2.7 min (bands at 30 k-points) on 4 vCPUs (Intel Xeon), summing to 5.3 min.", "r²SCAN single point with band energies, 4 runs (24 atoms, 96 k-points, spin-polarised): from 2.0 min (bands at 198 k-points) to 4.2 min (bands at 320 k-points) on 16 vCPUs (Intel Xeon), summing to 11 min.", "BoltzTraP2, band interpolation and Boltzmann transport (24 atoms, 8 bands, 454 irreducible k-points): 12 s on 4 vCPUs (AMD EPYC).", "Together these used 3.3 vCPU-hours."]}}